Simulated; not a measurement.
{"formula": "YMnInS3", "space_group": "Cmcm", "property": "band gap", "method": {"name": "HSE06, without phonons or spin–orbit coupling", "program": "dft", "known_error": "In our tests on eight chalcogenides of divalent manganese, HSE06 missed the measured gap by 0.3 eV on average, and was about 1 eV too narrow in the one oxide."}, "notes": ["Whether the gap is direct is judged in the zone of the magnetic cell, which is twice as large as the crystal's primitive cell and folds its bands.", "HSE06 with spin–orbit coupling isn't set up here for magnets.", "Spin–orbit coupling, which is left out, may change this gap.", "The remaining notes are on the crystal's structure and ground state.", "r²SCAN can choose the wrong magnetic order, or give one to a crystal that really has none."], "structure": {"cell": {"a": 3.989, "b": 13.892, "c": 10.71}, "sites": [["Y", "4a", 0, 0, 0], ["Mn", "4c", 0, 0.4548, 0.25], ["In", "4c", 0, 0.7417, 0.25], ["S", "4c", 0, 0.0553, 0.25], ["S", "8f", 0, 0.3723, 0.0588]], "relaxed_in": "r²SCAN", "starting_structure": "a calculated one from the Open Quantum Materials Database"}, "values": {"band_gap_eV": 2.39, "gap_type": "indirect", "least_direct_gap_eV": 2.52, "band_gap_with_spin_orbit_eV": null}, "ground_state": {"method": "r²SCAN", "program": "dft", "energy_above_hull_meV_per_atom": 96, "band_gap_eV": 1.72, "magnetic_order": "antiferromagnetic"}, "run_times": {"this_property": ["HSE06 single point with band energies (24 atoms, 12 k-points, bands at 9 k-points, spin-polarised): 58 s on 16 vCPUs (AMD EPYC)."]}}